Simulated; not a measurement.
{"formula": "BaMn2Sb2", "space_group": "I4/mmm", "property": "relaxed structure and ground state", "method": {"name": "MS2", "program": "VASP 6.6.1", "in_general": "The crystal is relaxed with density functional theory in VASP, a plane-wave PAW code, using MS2, a meta-GGA functional, with spin. DFT starts from a learned potential's guess (PET-MAD or PET-OMat) where that lies near the starting structure, and from the starting structure too where the guess goes far. A few collinear magnetic orders are tried wherever a moment survives, and the relaxation keeps the starting symmetry unless such an order lowers it. All this is at 0 K, for perfectly ordered crystals, without zero-point energy, spin–orbit coupling, a Hubbard U or long-range dispersion forces. VASP gives the energies, forces and stresses, and our own optimiser moves the atoms and the cell, with the stress corrected for the finite cutoff. In our tests, runs on one structure settled in states up to 0.17 eV per atom apart, and volumes were up to 8% too small."}, "structure": {"cell": {"a": 4.391, "c": 13.986}, "sites": [["Ba", "2a", 0, 0, 0], ["Mn", "4d", 0, 0.5, 0.25], ["Sb", "4e", 0, 0, 0.3647]], "relaxed_in": "MS2", "starting_structure": "a calculated one from the Materials Project", "before_relaxation": {"space_group": "I4/mmm", "cell": {"a": 4.53, "c": 12.944}, "sites": [["Ba", "2a", 0, 0, 0], ["Mn", "4d", 0, 0.5, 0.25], ["Sb", "4e", 0, 0, 0.3638]]}}, "values": {"volume_Å3_per_atom": 26.97, "density_g_per_cm3": 6.04, "formation_energy_eV_per_atom": -0.518, "band_gap_eV": 0.2, "least_direct_gap_eV": 0.44, "magnetic_order": "antiferromagnetic", "net_spin_moment_μB_per_formula_unit": 0.0, "largest_atomic_spin_moment_μB": 3.98}, "notes_on_the_results": {"notes": ["Relaxed BaMn₂Sb₂: space group I4/mmm, 5 atoms in the primitive cell, 26.97 Å³ per atom, 6.04 g/cm³", "Neighbours: Ba has 8 Sb at 3.64 Å. Mn has 4 Sb at 2.72 Å and 4 Mn at 3.11 Å. Sb has 4 Mn at 2.72 Å and 4 Ba at 3.64 Å. The shortest Sb–Sb distance is 3.79 Å.", "Formation energy: −0.518 eV per atom, from bcc Ba (space group Im-3m), antiferromagnetic distorted δ-Mn (space group I4/mmm, not its usual form) and rhombohedral Sb (space group R-3m).", "Magnetism: antiferromagnetic, with no net moment. Spins are opposed in all of the Mn–Mn pairs at 3.11 Å and in none at 4.39 Å. The spins form alternating (101) layers, 2.1 Å apart. The moments within atomic spheres, whose radii are about 0.4 of each atom's shortest bond and so grow with it, are Mn ±3.98 μB.", "This is the lowest state found from 18 collinear starts. On one structure close to the final one, rougher runs with fewer k-points give the states these energies in meV per Mn, by the share of Mn–Mn pairs that are opposed: this order (all at 3.11 Å and all at 6.99 Å), −317; all at 3.11 Å and none at 6.99 Å, −290; half at 3.11 Å and none at 6.99 Å, −202; half at 3.11 Å and half at 6.99 Å, −176; parallel, 0. With each relaxed and with the full k-points, this state lies 291 meV per Mn below parallel spins. The list leaves out further states, from −15.3 up.", "Band gap (MS2): 0.20 eV, indirect, from a point near k = (0.07, 0.07, 0) to a point near k = (0, 0, 0.67). The least direct gap is 0.44 eV, at a point near k = (0, 0, 0.15). Here k is in the reciprocal axes of the conventional cell."]}, "run_times": {"this_calculation": ["VASP, MS2 single point, 19 runs (spin-polarised): from 2.9 min (5 atoms, 32 k-points, light settings) to 17 min (10 atoms, 100 k-points, light settings) on 4 vCPUs (AMD EPYC), summing to 3.1 h.", "VASP, MS2 single point, 7 runs (spin-polarised): from 5.5 min (5 atoms, 400 k-points) to 16 min (10 atoms, 144 k-points, light settings) on 16 vCPUs, summing to 75 min.", "The learned potential PET-OMat, finite-difference Hessian to precondition DFT's relaxation, 4 runs (5 atoms): 8 to 12 s each on 4 vCPUs, summing to 43 s.", "VASP, MS2 relaxation, 4 runs (5 atoms, spin-polarised): from 8.0 min (64 k-points, 3 steps) to 12 min (147 k-points, 5 steps) on 16 vCPUs, summing to 41 min.", "VASP, MS2 single point with band energies (5 atoms, 147 k-points, bands at 138 k-points, spin-polarised): 10 min on 16 vCPUs (AMD EPYC).", "Together these used 46 vCPU-hours."]}}